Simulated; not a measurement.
{"material": "amorphous B₂O₃ on InGaP₂", "family": "amorphous insulators on silicon, germanium and other cubic channels", "design": {"channel": "InGaP2", "host": "B", "guest": null, "share": 0.2, "nitrogen": 0}, "what": "one periodic stack of amorphous B₂O₃ and InGaP₂(001), with two interfaces", "formula": "Ga24In24B66O111P40", "method": "A stack is periodic, with two abrupt interfaces on InGaP₂(001), and has no native oxide, interlayer, hydrogen or fixed charge. Both of the channel's faces end in Ga and In. The insulator has just enough extra anions to take the electrons of the faces' cut bonds. The channel is an unstrained, ordered cell of eight atoms, and not a random alloy. The insulator was melted and quenched between the faces by the learned potential PET-MAD, with every mass set to 25 u, under restraints that keep the channel whole, its back bonds free of anions, the anions apart and the film unpolarised. Then r²SCAN relaxed it for up to about eight steps at one k-point, with the channel's inner planes held, and lined up the two sides by the potentials at their atoms. The insulator's edges are medians over 6 cells of the glass alone, which PET-MAD quenched and r²SCAN relaxed. They are from PBE0 with 1/ε∞ of exact exchange, in one snapshot of PET-MAD's zero-point and 300 K vibrations. The channel's edges are HSE06's at r²SCAN's lattice, with the valence edge raised as spin–orbit coupling raises r²SCAN's. The code is our DFT code, but for the channel's lattice and spin–orbit shift and the glass's ε∞, which are VASP's.", "check_against_measurements": {"summary": "This method failed its check, against internal photoemission from one group on 12 channels and photoemission from seven groups on silicon. Between channels, a change in the insulator's conduction edge over the channel's valence edge was 0.68 eV off (root mean square), where 0.5 was allowed and predicting no change gives 0.70. A change of insulator was 0.69 eV off for electrons, against 0.64, and 0.87 for holes, against 0.92. Without silica, both were about twice as far off as predicting no change. Against internal photoemission, the conduction edges of insulators other than silica lay 0.5 eV too low on silicon, on average, and 0.5 eV too high on germanium. Barriers for holes were 0.7 eV too high on average, and Al₂O₃'s and HfO₂'s on silicon 0.9 to 2.3 eV too high. Nine of the alloy channels weren't compared, SiGe among them. The channel's gap, which the barrier for electrons subtracts, is unchecked, as are the density, the permittivity and the bonds.", "properties": {}}, "caveats": ["The potential feels no long-range field, and it sets where the ions near the interface end up, and so the interface's dipole. Melting eight pairs again in r²SCAN moved their mean barriers by up to 0.7 eV, and the standard errors leave that out.", "A stack has a gap if r²SCAN gives it over 0.3 eV at its one k-point. The others are averaged in, and the mean is unsound if they are the majority.", "By our own rule, a cell is partly crystallised if its cations' strongest Bragg peak is over half a perfect crystal's. Glassy ones have 0.15 to 0.4 of it, and some lie between.", "The hybrid's gaps of these glasses can miss those of real films by about 2 eV either way. Silica's is 9.9 eV against a measured 8.9 (Afanas'ev and Stesmans, 2000)."], "this_stack": {"electron_barrier_ev": 4.391, "hole_barrier_ev": 4.251, "r2scan_gap_at_one_k_point_ev": 1.687}, "mean_of_all_stacks": {"electron_barrier_ev": 4.426, "hole_barrier_ev": 4.216, "percent_with_a_gap": 100.0}, "partly_crystallised": false, "strongest_bragg_peak_of_the_cations": 0.157, "mean_atom_of_the_channel_faces": {"bonds_to_insulator_anions": 2.312, "bonds_to_insulator_cations": 0.062, "bonds_along_the_face": 0.0, "share_with_under_four_bonds": 0.0}, "largest_force_left_ev_angstrom": 0.187, "quench_ps": 14.1, "structure_from_learned_potential": {"lattice_angstrom": [[11.355, 0.0, 0.0], [0.0, 11.355, 0.0], [0.0, 0.0, 35.859]], "sites_fractional": [["Ga", 0.0039, 0.9982, 0.3914], ["In", 0.2385, 0.225, 0.3918], ["Ga", 0.0018, 0.5251, 0.3891], ["In", 0.2532, 0.7591, 0.3922], ["Ga", 0.4733, 0.9839, 0.3937], ["In", 0.791, 0.258, 0.4004], ["Ga", 0.4886, 0.4756, 0.3923], ["In", 0.7965, 0.7856, 0.4033], ["P", 0.1129, 0.372, 0.356], ["P", 0.3919, 0.1258, 0.3533], ["P", 0.1099, 0.8659, 0.3524], ["P", 0.3843, 0.6208, 0.3569], ["P", 0.6265, 0.3659, 0.3585], ["P", 0.8967, 0.1314, 0.3536], ["P", 0.6155, 0.8652, 0.3626], ["P", 0.8818, 0.6425, 0.3539], ["Ga", 0.0025, 0.2522, 0.3146], ["In", 0.25, 0.9989, 0.3161], ["Ga", 0.9984, 0.7483, 0.3132], ["In", 0.2482, 0.4978, 0.3166], ["Ga", 0.509, 0.2535, 0.3165], ["In", 0.7469, 0.0011, 0.3202], ["Ga", 0.5038, 0.7497, 0.3181], ["In", 0.7487, 0.5011, 0.3181], ["P", 0.1144, 0.125, 0.2771], ["P", 0.3856, 0.375, 0.2771], ["P", 0.1144, 0.625, 0.2771], ["P", 0.3856, 0.875, 0.2771], ["P", 0.6144, 0.125, 0.2771], ["P", 0.8856, 0.375, 0.2771], ["P", 0.6144, 0.625, 0.2771], ["P", 0.8856, 0.875, 0.2771], ["Ga", 0.0, 0.0, 0.2375], ["In", 0.25, 0.25, 0.2375], ["Ga", 0.0, 0.5, 0.2375], ["In", 0.25, 0.75, 0.2375], ["Ga", 0.5, 0.0, 0.2375], ["In", 0.75, 0.25, 0.2375], ["Ga", 0.5, 0.5, 0.2375], ["In", 0.75, 0.75, 0.2375], ["P", 0.1144, 0.375, 0.1979], ["P", 0.3856, 0.125, 0.1979], ["P", 0.1144, 0.875, 0.1979], ["P", 0.3856, 0.625, 0.1979], ["P", 0.6144, 0.375, 0.1979], ["P", 0.8856, 0.125, 0.1979], ["P", 0.6144, 0.875, 0.1979], ["P", 0.8856, 0.625, 0.1979], ["Ga", 0.0, 0.25, 0.1583], ["In", 0.25, 0.0, 0.1583], ["Ga", 0.0, 0.75, 0.1583], ["In", 0.25, 0.5, 0.1583], ["Ga", 0.5, 0.25, 0.1583], ["In", 0.75, 0.0, 0.1583], ["Ga", 0.5, 0.75, 0.1583], ["In", 0.75, 0.5, 0.1583], ["P", 0.1144, 0.125, 0.1187], ["P", 0.3856, 0.375, 0.1187], ["P", 0.1144, 0.625, 0.1187], ["P", 0.3856, 0.875, 0.1187], ["P", 0.6144, 0.125, 0.1187], ["P", 0.8856, 0.375, 0.1187], ["P", 0.6144, 0.625, 0.1187], ["P", 0.8856, 0.875, 0.1187], ["Ga", 0.0036, 0.9976, 0.0819], ["In", 0.2563, 0.2456, 0.0794], ["Ga", 0.0035, 0.4999, 0.0784], ["In", 0.2552, 0.7469, 0.0777], ["Ga", 0.497, 0.9992, 0.0801], ["In", 0.7485, 0.2526, 0.0793], ["Ga", 0.5011, 0.4983, 0.079], ["In", 0.7595, 0.7399, 0.079], ["P", 0.1186, 0.3707, 0.0415], ["P", 0.3949, 0.1256, 0.0388], ["P", 0.1185, 0.8831, 0.0417], ["P", 0.3886, 0.6154, 0.0387], ["P", 0.6182, 0.3792, 0.038], ["P", 0.8865, 0.1174, 0.0449], ["P", 0.6079, 0.8597, 0.0437], ["P", 0.898, 0.6286, 0.0348], ["Ga", 0.9992, 0.2437, 0.0071], ["In", 0.2401, 0.017, 0.0018], ["Ga", 0.0003, 0.7801, 0.9986], ["In", 0.2544, 0.4863, 0.9998], ["Ga", 0.523, 0.2404, 0.9984], ["In", 0.7412, 0.9898, 0.012], ["Ga", 0.5126, 0.7315, 0.0006], ["In", 0.7631, 0.4925, 0.9989], ["O", 0.9134, 0.5219, 0.8929], ["O", 0.5758, 0.4713, 0.4762], ["B", 0.0053, 0.4188, 0.7077], ["B", 0.5912, 0.4568, 0.514], ["O", 0.1907, 0.9905, 0.5325], ["B", 0.1807, 0.0918, 0.7177], ["B", 0.8556, 0.2813, 0.6518], ["O", 0.6586, 0.1342, 0.4104], ["B", 0.322, 0.2554, 0.7362], ["B", 0.0623, 0.2711, 0.5381], ["O", 0.3589, 0.3218, 0.5699], ["B", 0.9784, 0.4165, 0.8932], ["O", 0.1712, 0.5259, 0.7726], ["O", 0.2331, 0.3633, 0.8307], ["B", 0.947, 0.4738, 0.6432], ["O", 0.0616, 0.7382, 0.8143], ["O", 0.5949, 0.962, 0.5631], ["O", 0.6195, 0.3273, 0.826], ["O", 0.6732, 0.6569, 0.4718], ["O", 0.369, 0.9645, 0.7715], ["O", 0.5654, 0.5828, 0.4211], ["O", 0.346, 0.8564, 0.5476], ["O", 0.1473, 0.0591, 0.4103], ["B", 0.394, 0.8612, 0.6767], ["B", 0.4946, 0.276, 0.6952], ["O", 0.4289, 0.8792, 0.9132], ["O", 0.5932, 0.7642, 0.546], ["O", 0.2943, 0.9795, 0.9503], ["B", 0.0209, 0.2035, 0.6871], ["B", 0.5001, 0.3239, 0.8319], ["O", 0.3258, 0.9242, 0.4131], ["O", 0.2451, 0.7486, 0.5953], ["B", 0.3063, 0.3395, 0.8012], ["O", 0.0741, 0.4011, 0.8708], ["B", 0.5967, 0.0836, 0.5639], ["O", 0.9809, 0.0235, 0.9366], ["O", 0.7862, 0.4498, 0.9408], ["O", 0.8361, 0.0611, 0.508], ["O", 0.5369, 0.0134, 0.4446], ["O", 0.263, 0.5974, 0.7178], ["O", 0.611, 0.6182, 0.5928], ["B", 0.735, 0.1485, 0.956], ["O", 0.4082, 0.83, 0.9786], ["O", 0.4257, 0.3607, 0.8049], ["B", 0.0967, 0.4762, 0.5478], ["O", 0.178, 0.7308, 0.7591], ["B", 0.4949, 0.0011, 0.4824], ["B", 0.794, 0.5417, 0.5341], ["O", 0.1784, 0.2494, 0.5464], ["B", 0.2529, 0.3423, 0.5542], ["B", 0.3784, 0.8959, 0.9477], ["O", 0.4631, 0.2179, 0.9516], ["B", 0.0705, 0.4595, 0.7734], ["O", 0.9716, 0.5628, 0.6195], ["O", 0.0969, 0.1402, 0.9786], ["O", 0.0754, 0.3833, 0.4527], ["O", 0.4571, 0.0763, 0.8443], ["O", 0.9965, 0.4554, 0.7437], ["B", 0.1524, 0.6759, 0.9484], ["O", 0.9156, 0.7958, 0.8579], ["O", 0.132, 0.1368, 0.9123], ["B", 0.6684, 0.684, 0.9397], ["B", 0.1418, 0.7874, 0.7909], ["O", 0.2114, 0.9528, 0.4674], ["B", 0.9528, 0.0909, 0.5106], ["O", 0.8101, 0.2561, 0.8366], ["O", 0.8458, 0.5945, 0.5043], ["O", 0.7381, 0.2847, 0.6594], ["O", 0.422, 0.088, 0.4951], ["O", 0.3094, 0.1257, 0.4407], ["B", 0.5114, 0.7995, 0.9025], ["B", 0.9615, 0.3542, 0.4403], ["O", 0.2519, 0.6724, 0.6574], ["O", 0.3129, 0.138, 0.8842], ["O", 0.7767, 0.0303, 0.9517], ["O", 0.1868, 0.9951, 0.7397], ["B", 0.5966, 0.5087, 0.6082], ["O", 0.0411, 0.4029, 0.8056], ["O", 0.7729, 0.2365, 0.9352], ["O", 0.6389, 0.6447, 0.9753], ["B", 0.5425, 0.6869, 0.5705], ["B", 0.2954, 0.6825, 0.693], ["B", 0.8538, 0.3325, 0.9434], ["O", 0.3357, 0.0466, 0.5753], ["O", 0.3631, 0.2862, 0.4784], ["O", 0.4206, 0.3103, 0.7236], ["O", 0.8627, 0.6872, 0.446], ["O", 0.5531, 0.959, 0.8014], ["B", 0.3402, 0.3766, 0.4532], ["B", 0.8221, 0.5391, 0.9169], ["O", 0.9824, 0.1852, 0.5318], ["O", 0.8415, 0.5522, 0.5689], ["B", 0.4556, 0.394, 0.5671], ["O", 0.4147, 0.801, 0.8103], ["O", 0.2366, 0.68, 0.9199], ["B", 0.6322, 0.0975, 0.4438], ["O", 0.3835, 0.3842, 0.9775], ["O", 0.9809, 0.1126, 0.8374], ["O", 0.662, 0.1504, 0.9868], ["O", 0.5222, 0.1372, 0.5881], ["B", 0.6544, 0.3711, 0.6566], ["O", 0.2623, 0.4654, 0.4616], ["O", 0.659, 0.1182, 0.8277], ["O", 0.1249, 0.5683, 0.4219], ["O", 0.2975, 0.7211, 0.8572], ["B", 0.3655, 0.1684, 0.4718], ["O", 0.5413, 0.9106, 0.501], ["B", 0.2839, 0.7526, 0.6312], ["B", 0.4455, 0.9059, 0.7947], ["B", 0.2416, 0.0085, 0.4336], ["O", 0.672, 0.4705, 0.6352], ["O", 0.2674, 0.2861, 0.7694], ["B", 0.203, 0.6175, 0.75], ["O", 0.9019, 0.4313, 0.4166], ["O", 0.5073, 0.433, 0.5986], ["O", 0.73, 0.7507, 0.8216], ["O", 0.139, 0.5771, 0.9691], ["O", 0.5092, 0.1598, 0.6867], ["O", 0.4932, 0.4191, 0.5319], ["B", 0.4114, 0.1654, 0.8655], ["B", 0.8888, 0.9777, 0.9544], ["O", 0.9083, 0.2511, 0.4465], ["O", 0.2718, 0.1703, 0.7149], ["O", 0.1068, 0.772, 0.8788], ["O", 0.9635, 0.4921, 0.6808], ["B", 0.6052, 0.5705, 0.4561], ["O", 0.7643, 0.6443, 0.92], ["O", 0.27, 0.2811, 0.9321], ["B", 0.3364, 0.7612, 0.5705], ["O", 0.6683, 0.136, 0.4778], ["B", 0.7304, 0.1143, 0.5101], ["O", 0.4225, 0.6767, 0.5726], ["O", 0.1863, 0.8966, 0.7968], ["O", 0.9504, 0.3313, 0.918], ["B", 0.8207, 0.7724, 0.8383], ["B", 0.2906, 0.9656, 0.5518], ["O", 0.3852, 0.3684, 0.4176], ["B", 0.032, 0.7713, 0.8497], ["B", 0.5572, 0.0538, 0.824], ["B", 0.9521, 0.5671, 0.5818], ["O", 0.0313, 0.0225, 0.4918], ["O", 0.0495, 0.5797, 0.559], ["O", 0.0851, 0.7715, 0.9564], ["B", 0.4501, 0.0708, 0.6699], ["O", 0.6929, 0.4754, 0.5329], ["O", 0.6032, 0.7744, 0.9263], ["O", 0.9194, 0.1912, 0.667], ["O", 0.5032, 0.7496, 0.8684], ["O", 0.3612, 0.8424, 0.6402], ["O", 0.8884, 0.3341, 0.9828], ["B", 0.4167, 0.0881, 0.6002], ["O", 0.8867, 0.9327, 0.4166], ["O", 0.3677, 0.7754, 0.7026], ["B", 0.1518, 0.4764, 0.4454], ["O", 0.0215, 0.3849, 0.5387], ["O", 0.4586, 0.2761, 0.8647], ["O", 0.3903, 0.0865, 0.6369], ["O", 0.2155, 0.4568, 0.5491], ["B", 0.2499, 0.9515, 0.7689], ["O", 0.8848, 0.8878, 0.9803], ["B", 0.8974, 0.1797, 0.837], ["B", 0.4058, 0.7584, 0.8456], ["B", 0.2165, 0.7257, 0.8852], ["B", 0.6918, 0.2331, 0.8303], ["B", 0.0702, 0.1031, 0.9419], ["B", 0.7956, 0.6466, 0.4735], ["B", 0.1157, 0.3888, 0.8353], ["B", 0.3724, 0.2957, 0.9517], ["O", 0.4493, 0.9621, 0.687], ["B", 0.5715, 0.8786, 0.5372], ["O", 0.0567, 0.3111, 0.7006], ["O", 0.6749, 0.1456, 0.5427], ["O", 0.0824, 0.1046, 0.6962], ["O", 0.5551, 0.3639, 0.6778], ["B", 0.2409, 0.1873, 0.9097], ["O", 0.9107, 0.3658, 0.6306], ["B", 0.1451, 0.9888, 0.4973]]}, "structure_after_r2scan": {"lattice_angstrom": [[11.355, 0.0, 0.0], [0.0, 11.355, 0.0], [0.0, 0.0, 35.859]], "sites_fractional": [["Ga", 0.993, 0.9969, 0.3899], ["In", 0.2287, 0.2256, 0.3894], ["Ga", 0.997, 0.531, 0.3879], ["In", 0.2412, 0.753, 0.3946], ["Ga", 0.4611, 0.9838, 0.3914], ["In", 0.7894, 0.2665, 0.4008], ["Ga", 0.4861, 0.484, 0.3906], ["In", 0.7951, 0.7794, 0.4068], ["P", 0.1074, 0.3757, 0.3552], ["P", 0.3863, 0.1292, 0.3518], ["P", 0.1046, 0.8629, 0.3528], ["P", 0.3799, 0.6271, 0.3565], ["P", 0.6238, 0.3686, 0.3585], ["P", 0.8898, 0.1359, 0.3536], ["P", 0.6112, 0.8642, 0.364], ["P", 0.8739, 0.6459, 0.3534], ["Ga", 0.0001, 0.2511, 0.3142], ["In", 0.2463, 0.9951, 0.3163], ["Ga", 0.9961, 0.7468, 0.3129], ["In", 0.2485, 0.4987, 0.3166], ["Ga", 0.5089, 0.2542, 0.3161], ["In", 0.7431, 0.9986, 0.3211], ["Ga", 0.5033, 0.7516, 0.3182], ["In", 0.7472, 0.4996, 0.3175], ["P", 0.1144, 0.125, 0.2771], ["P", 0.3856, 0.375, 0.2771], ["P", 0.1144, 0.625, 0.2771], ["P", 0.3856, 0.875, 0.2771], ["P", 0.6144, 0.125, 0.2771], ["P", 0.8856, 0.375, 0.2771], ["P", 0.6144, 0.625, 0.2771], ["P", 0.8856, 0.875, 0.2771], ["Ga", 0.0, 0.0, 0.2375], ["In", 0.25, 0.25, 0.2375], ["Ga", 0.0, 0.5, 0.2375], ["In", 0.25, 0.75, 0.2375], ["Ga", 0.5, 0.0, 0.2375], ["In", 0.75, 0.25, 0.2375], ["Ga", 0.5, 0.5, 0.2375], ["In", 0.75, 0.75, 0.2375], ["P", 0.1144, 0.375, 0.1979], ["P", 0.3856, 0.125, 0.1979], ["P", 0.1144, 0.875, 0.1979], ["P", 0.3856, 0.625, 0.1979], ["P", 0.6144, 0.375, 0.1979], ["P", 0.8856, 0.125, 0.1979], ["P", 0.6144, 0.875, 0.1979], ["P", 0.8856, 0.625, 0.1979], ["Ga", 0.0, 0.25, 0.1583], ["In", 0.25, 0.0, 0.1583], ["Ga", 0.0, 0.75, 0.1583], ["In", 0.25, 0.5, 0.1583], ["Ga", 0.5, 0.25, 0.1583], ["In", 0.75, 0.0, 0.1583], ["Ga", 0.5, 0.75, 0.1583], ["In", 0.75, 0.5, 0.1583], ["P", 0.1144, 0.125, 0.1187], ["P", 0.3856, 0.375, 0.1187], ["P", 0.1144, 0.625, 0.1187], ["P", 0.3856, 0.875, 0.1187], ["P", 0.6144, 0.125, 0.1187], ["P", 0.8856, 0.375, 0.1187], ["P", 0.6144, 0.625, 0.1187], ["P", 0.8856, 0.875, 0.1187], ["Ga", 0.0024, 0.9984, 0.0823], ["In", 0.2538, 0.2479, 0.0794], ["Ga", 0.0014, 0.5008, 0.0785], ["In", 0.2532, 0.7476, 0.0778], ["Ga", 0.4961, 0.9995, 0.08], ["In", 0.7474, 0.2536, 0.0792], ["Ga", 0.4982, 0.4999, 0.0789], ["In", 0.7565, 0.7423, 0.0789], ["P", 0.1142, 0.371, 0.0407], ["P", 0.3915, 0.1258, 0.0391], ["P", 0.1155, 0.8833, 0.0419], ["P", 0.3815, 0.6138, 0.0377], ["P", 0.6128, 0.3789, 0.0387], ["P", 0.8854, 0.1168, 0.045], ["P", 0.6014, 0.8576, 0.043], ["P", 0.8949, 0.6293, 0.0349], ["Ga", 0.9935, 0.2446, 0.0061], ["In", 0.235, 0.0193, 0.0024], ["Ga", 0.999, 0.779, 0.9991], ["In", 0.2516, 0.4802, 0.9979], ["Ga", 0.5174, 0.2401, 0.9986], ["In", 0.7393, 0.988, 0.0132], ["Ga", 0.5002, 0.7344, 0.9995], ["In", 0.7541, 0.4963, 0.0005], ["O", 0.8866, 0.5174, 0.8926], ["O", 0.6153, 0.4839, 0.4736], ["B", 0.9693, 0.4884, 0.7185], ["B", 0.617, 0.4549, 0.5107], ["O", 0.1589, 0.0023, 0.5288], ["B", 0.1188, 0.1454, 0.7285], ["B", 0.7964, 0.3484, 0.6658], ["O", 0.6568, 0.1488, 0.413], ["B", 0.2674, 0.3016, 0.7393], ["B", 0.047, 0.2821, 0.5342], ["O", 0.3581, 0.3118, 0.5533], ["B", 0.9631, 0.4213, 0.8965], ["O", 0.161, 0.5796, 0.7803], ["O", 0.2191, 0.4106, 0.8347], ["B", 0.9077, 0.5312, 0.6532], ["O", 0.0078, 0.7677, 0.8151], ["O", 0.5408, 0.9336, 0.5563], ["O", 0.5936, 0.3248, 0.8191], ["O", 0.7054, 0.6712, 0.4592], ["O", 0.3047, 0.0189, 0.7807], ["O", 0.5645, 0.5904, 0.4196], ["O", 0.3021, 0.8603, 0.5462], ["O", 0.1366, 0.0618, 0.4068], ["B", 0.3579, 0.9149, 0.6791], ["B", 0.4284, 0.3352, 0.6946], ["O", 0.4028, 0.875, 0.9114], ["O", 0.5233, 0.7437, 0.531], ["O", 0.281, 0.9839, 0.9501], ["B", 0.9617, 0.2682, 0.7012], ["B", 0.4751, 0.3269, 0.8265], ["O", 0.3145, 0.9278, 0.4121], ["O", 0.2123, 0.7816, 0.6005], ["B", 0.281, 0.3794, 0.8039], ["O", 0.0631, 0.413, 0.8761], ["B", 0.5623, 0.0514, 0.5621], ["O", 0.9737, 0.0224, 0.9358], ["O", 0.7687, 0.4473, 0.9428], ["O", 0.822, 0.066, 0.5068], ["O", 0.5175, 0.0311, 0.4413], ["O", 0.244, 0.6531, 0.7249], ["O", 0.5709, 0.6086, 0.5775], ["B", 0.7288, 0.1464, 0.9579], ["O", 0.3962, 0.8364, 0.9784], ["O", 0.4023, 0.3876, 0.8036], ["B", 0.0897, 0.4771, 0.5554], ["O", 0.1419, 0.782, 0.7641], ["B", 0.4671, 0.0081, 0.4771], ["B", 0.8021, 0.549, 0.5348], ["O", 0.1653, 0.2566, 0.5354], ["B", 0.2451, 0.3415, 0.5463], ["B", 0.3619, 0.8972, 0.9468], ["O", 0.4667, 0.2091, 0.9505], ["B", 0.0541, 0.5243, 0.7821], ["O", 0.9434, 0.6068, 0.6262], ["O", 0.0892, 0.1415, 0.977], ["O", 0.0715, 0.4002, 0.4525], ["O", 0.4802, 0.0648, 0.8508], ["O", 0.9771, 0.537, 0.7529], ["B", 0.151, 0.6673, 0.9451], ["O", 0.8657, 0.7886, 0.8631], ["O", 0.1266, 0.1303, 0.9103], ["B", 0.6318, 0.6648, 0.9369], ["B", 0.0931, 0.8276, 0.7961], ["O", 0.1939, 0.9587, 0.4648], ["B", 0.9351, 0.1064, 0.5051], ["O", 0.791, 0.2747, 0.8215], ["O", 0.8506, 0.6017, 0.5043], ["O", 0.6784, 0.3517, 0.6723], ["O", 0.4, 0.094, 0.493], ["O", 0.2922, 0.1332, 0.4387], ["B", 0.4656, 0.7818, 0.8986], ["B", 0.9584, 0.366, 0.4405], ["O", 0.2175, 0.7221, 0.6642], ["O", 0.3125, 0.1202, 0.8836], ["O", 0.7708, 0.0279, 0.953], ["O", 0.1186, 0.0536, 0.7523], ["B", 0.5596, 0.513, 0.6005], ["O", 0.0242, 0.4645, 0.8135], ["O", 0.7656, 0.2342, 0.9367], ["O", 0.6243, 0.6428, 0.975], ["B", 0.4919, 0.6827, 0.5624], ["B", 0.2664, 0.7373, 0.6989], ["B", 0.8416, 0.3327, 0.9461], ["O", 0.2969, 0.0501, 0.5749], ["O", 0.3484, 0.2942, 0.4753], ["O", 0.3557, 0.3649, 0.7233], ["O", 0.9039, 0.6924, 0.4465], ["O", 0.5059, 0.9942, 0.7904], ["B", 0.3348, 0.3854, 0.4501], ["B", 0.7942, 0.5319, 0.9161], ["O", 0.9621, 0.2042, 0.5252], ["O", 0.8396, 0.577, 0.5699], ["B", 0.4577, 0.3799, 0.5558], ["O", 0.3739, 0.8402, 0.8089], ["O", 0.2224, 0.6874, 0.9136], ["B", 0.618, 0.1084, 0.4445], ["O", 0.3774, 0.365, 0.979], ["O", 0.998, 0.1949, 0.818], ["O", 0.6596, 0.1498, 0.9894], ["O", 0.4961, 0.1092, 0.5877], ["B", 0.5931, 0.4281, 0.6608], ["O", 0.262, 0.4792, 0.4585], ["O", 0.652, 0.121, 0.8158], ["O", 0.1251, 0.5792, 0.4188], ["O", 0.2407, 0.7562, 0.8502], ["B", 0.3475, 0.1765, 0.4697], ["O", 0.4982, 0.9048, 0.4918], ["B", 0.2506, 0.7954, 0.6361], ["B", 0.3936, 0.9484, 0.794], ["B", 0.228, 0.0126, 0.431], ["O", 0.6139, 0.5118, 0.6339], ["O", 0.2247, 0.3312, 0.7738], ["B", 0.182, 0.6718, 0.7567], ["O", 0.8965, 0.4394, 0.4161], ["O", 0.4943, 0.4168, 0.59], ["O", 0.6764, 0.8348, 0.8293], ["O", 0.1479, 0.5592, 0.9606], ["O", 0.445, 0.2221, 0.6837], ["O", 0.5148, 0.4058, 0.5233], ["B", 0.4096, 0.1521, 0.8643], ["B", 0.8838, 0.976, 0.9547], ["O", 0.9074, 0.2624, 0.4473], ["O", 0.2162, 0.2119, 0.7203], ["O", 0.0559, 0.7406, 0.8797], ["O", 0.9297, 0.5575, 0.69], ["B", 0.6267, 0.5806, 0.4512], ["O", 0.7249, 0.6297, 0.9152], ["O", 0.2706, 0.2662, 0.9308], ["B", 0.2983, 0.7783, 0.5739], ["O", 0.6445, 0.1341, 0.4806], ["B", 0.7101, 0.1024, 0.5113], ["O", 0.3826, 0.693, 0.5779], ["O", 0.1255, 0.938, 0.8056], ["O", 0.9401, 0.3361, 0.9217], ["B", 0.7694, 0.8115, 0.8444], ["B", 0.2536, 0.9726, 0.5498], ["O", 0.3845, 0.3759, 0.4155], ["B", 0.9805, 0.7668, 0.852], ["B", 0.5483, 0.0585, 0.819], ["B", 0.9428, 0.5875, 0.5885], ["O", 0.0136, 0.0424, 0.4845], ["O", 0.0512, 0.5775, 0.5714], ["O", 0.0884, 0.7602, 0.9585], ["B", 0.4002, 0.1244, 0.6678], ["O", 0.712, 0.4681, 0.5333], ["O", 0.545, 0.7305, 0.9223], ["O", 0.8577, 0.26, 0.6824], ["O", 0.4474, 0.7437, 0.8634], ["O", 0.3268, 0.8876, 0.643], ["O", 0.8756, 0.3356, 0.9853], ["B", 0.3806, 0.0922, 0.5986], ["O", 0.8717, 0.9367, 0.4147], ["O", 0.3355, 0.8339, 0.7067], ["B", 0.1504, 0.4896, 0.4437], ["O", 0.0094, 0.3926, 0.5447], ["O", 0.4282, 0.2681, 0.8563], ["O", 0.3486, 0.1284, 0.6332], ["O", 0.2083, 0.4558, 0.552], ["B", 0.1853, 0.0043, 0.7797], ["O", 0.8836, 0.8853, 0.9801], ["B", 0.8964, 0.229, 0.8195], ["B", 0.3555, 0.7821, 0.8416], ["B", 0.1766, 0.7287, 0.8813], ["B", 0.6748, 0.2374, 0.8193], ["B", 0.0642, 0.1016, 0.9406], ["B", 0.8257, 0.6521, 0.4707], ["B", 0.1015, 0.4284, 0.8408], ["B", 0.3711, 0.2808, 0.951], ["O", 0.4067, 0.0206, 0.6876], ["B", 0.5167, 0.8621, 0.5271], ["O", 0.0056, 0.3734, 0.7139], ["O", 0.6547, 0.106, 0.5451], ["O", 0.0164, 0.1655, 0.7095], ["O", 0.4865, 0.4258, 0.6777], ["B", 0.2394, 0.1732, 0.9083], ["O", 0.852, 0.4292, 0.6435], ["B", 0.1226, 0.0006, 0.4926]]}, "definitions": "The barrier for holes is the channel's valence edge less the insulator's, and that for electrons is the insulator's conduction edge less the channel's. By our own rule, the glass's valence edge passes over one filled level for every 20 anions, which in oxides usually puts it 0.2 to 0.7 eV under the highest, and with nitrogen can put it further. Its conduction edge passes over up to as many empty levels that are spread over fewer than ten atoms.", "run_times": ["r²SCAN and HSE06 on the channel's crystal in our DFT code (8 atoms): 85 s on 16 vCPUs (Intel Xeon).", "melt, quench and vibrations of the glass with PET-MAD, 6 runs (130 atoms): 1,594 to 1,760 s each on 4 vCPUs (Intel Xeon).", "r²SCAN relaxation of the glass in our DFT code, 6 runs (130 atoms): 505 to 1,236 s each on 16 vCPUs (AMD EPYC, Intel Xeon).", "levels of the glass in our DFT code, once with HSE06 and twice with dielectric-dependent PBE0, 6 runs (130 atoms): 222 to 370 s each on 16 vCPUs (AMD EPYC, Intel Xeon).", "melt and quench of the insulator on the channel with PET-MAD, 10 runs (265 atoms): 843 to 1,855 s each on 16 vCPUs (AMD EPYC, Intel Xeon).", "r²SCAN relaxation of the stack in our DFT code, 10 runs (265 atoms): 224 to 879 s each on 16 vCPUs (AMD EPYC, Intel Xeon)."]}